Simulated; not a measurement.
{"formula": "FrFePO4·6H2O", "space_group": "Imm2", "property": "refractive index and optical absorption", "method": {"name": "r²SCAN+U by independent particles, moved to HSE06's gap, without excitons, local fields, phonons or spin–orbit coupling", "program": "dft", "known_error": "We have no test on magnets, and in our tests on 54 other crystals with direct gaps over 1.2 eV, it missed the refractive index measured below the gap by 3% on average."}, "notes": ["In a magnet one shift for all transitions is crude, and those within an ion's own shell, which colour many such crystals, are missing.", "The onsets share the error of HSE06's gap. In our tests on 44 magnetic insulators of 3d metals, HSE06 missed the measured gap, mostly an edge of absorption, by 0.7 eV on average, and was usually too wide.", "The remaining notes are on the crystal's structure and ground state.", "Nearly all the compounds of Fr from which the hull is built are copies of like elements' compounds, so a missing competing phase is likelier than usual.", "In our tests on oxides, the gap in r²SCAN with a U missed measured ones by 0.5 eV on average, and was about as often too wide as too narrow.", "r²SCAN+U can choose the wrong magnetic order, or give one to a crystal that really has none.", "With a U, an order of the d orbitals can distort a crystal far more than it really does."], "caution": "The crystal's structure or ground state is in some doubt; see the notes after the results.", "structure": {"cell": {"a": 7.009, "b": 7.206, "c": 10.126}, "sites": [["Fr", "2a", 0, 0, 0], ["Fe", "2b", 0, 0.5, 0.2555], ["H", "4c", 0.3839, 0, 0.4855], ["H", "4d", 0, 0.3841, 0.5156], ["H", "8e", 0.1741, 0.201, 0.6903], ["H", "8e", 0.2132, 0.1824, 0.3071], ["P", "2a", 0, 0, 0.4912], ["O", "2b", 0, 0.5, 0.0411], ["O", "2b", 0, 0.5, 0.4631], ["O", "4c", 0.1799, 0, 0.4025], ["O", "4d", 0, 0.1749, 0.5797], ["O", "8e", 0.2223, 0.3003, 0.2569]], "relaxed_in": "r²SCAN+U (U = 2.5 eV on Fe)", "starting_structure": "a guess, made by putting other elements into another crystal's structure, with its cell estimated from like compounds, by learned potentials and a fit to DFT's volumes"}, "values": {"refractive_index_at_long_wavelengths": 1.55, "electronic_permittivity": 2.41, "refractive_index_at_589_nm": 1.57, "refractive_index_at_589_nm_by_polarisation": {"along a": 1.56, "along b": 1.57, "along c": 1.57}, "birefringence_at_long_wavelengths": 0.009, "birefringence_at_589_nm": 0.009, "abbe_number": 65, "onset_of_direct_absorption_at_1_per_μm_eV": 6.12, "onset_above_band_gap_eV": 2.54, "onset_of_direct_absorption_at_10_per_μm_eV": 7.33, "direct_absorption_at_589_nm_per_μm": 0, "efficiency_of_an_ideal_solar_cell_0.5_μm_thick_by_direct_absorption_percent": 0.0}, "ground_state": {"method": "r²SCAN+U", "program": "dft", "energy_above_hull_meV_per_atom": 0, "magnetic_order": "ferromagnetic", "kind_of_order_is_decided_in_this_method": false}, "notes_on_the_results": {"notes": ["Every transition is moved up by 0.54 eV, which makes the least direct gap 3.65 eV, as in HSE06. The band gap in HSE06 is 3.58 eV, and without a phonon or the flip of a spin nothing is absorbed between the two.", "The transition across r²SCAN+U's least direct gap, at Γ, is forbidden or nearly so: its Kane energy 2|p|²/m is under 0.01 eV. No transition at that point up to 3.0 eV higher has a mean Kane energy of 1 eV.", "Direct absorption that is under 1 per μm, but can still matter in a thick piece, begins at the least direct gap of 3.65 eV.", "Some polarisation reaches 1 per μm at 6.07 eV, and at 6.29 eV all of them do, a spread of 0.22 eV. By axis, it is first reached at 6.29 eV along a, 6.07 eV along b and 6.17 eV along c.", "Up to 11 eV, the mean ε₂, smoothed by 0.1 eV, has a peak of 0.91 at 8.2 eV.", "The remaining notes are on the crystal's structure and ground state.", "The crystal's relaxation began in space group F-43m with 25 atoms in the primitive cell, and didn't keep that symmetry.", "The lowest calculated mixture of competing phases rests on the fitted energy of Fe, with which that metal's compounds are usually off by 0.1 eV for each of its atoms, and seldom by over 0.3. Alloys and other metal-rich compounds of Fe are left out in r²SCAN+U, and one of them might lower the mixture.", "The magnetic order is undecided, since the lowest states are too close to rank with confidence. The spins lie 7.0 Å or more apart and hardly couple, so they would be paramagnetic at all but the lowest temperatures."]}, "run_times": {"this_property": ["HSE06 single point with band energies (25 atoms, 3×3×3 k-mesh, bands at 6 k-points, spin-polarised): 52 s on 16 vCPUs (Intel Xeon).", "r²SCAN+U single point with independent-particle optics, 2 runs (25 atoms, 180 k-points, spin-polarised): 79 s (1 k-point for the optics, 41 empty bands) and 8.3 min (67 empty bands, k·p interpolation between the k-points) on 16 vCPUs (Intel Xeon).", "Together these used 2.8 vCPU-hours."]}}